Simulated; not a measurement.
{"formula": "WPt12Zn3", "space_group": "P4/mmm", "property": "plasma frequency and Fermi velocity", "method": {"name": "r²SCAN", "program": "The DFT code and BoltzTraP2 26.3.1", "known_error": "In our tests on 28 metals, its plasma frequencies missed the measured ones by 13% in the median and were mostly too high, most of all in the magnets Fe and FeSn, at 1.7 and 2.6 times the measured."}, "notes": ["BoltzTraP2 interpolated the bands from 588 irreducible k-points. The sums over the Fermi surface are at 300 K, without spin–orbit coupling. The plasma frequency is Drude's, unscreened. All electrons are taken to have one mean free path λ, which isn't calculated. Correlations that make electrons heavier are left out."], "structure": {"cell": {"a": 3.911, "c": 15.595}, "sites": [["W", "1a", 0, 0, 0], ["Pt", "1c", 0.5, 0.5, 0], ["Pt", "1d", 0.5, 0.5, 0.5], ["Pt", "2h", 0.5, 0.5, 0.2496], ["Pt", "4i", 0, 0.5, 0.123], ["Pt", "4i", 0, 0.5, 0.3759], ["Zn", "1b", 0, 0, 0.5], ["Zn", "2g", 0, 0, 0.2557]], "relaxed_in": "r²SCAN", "starting_structure": "a calculated one from the Alexandria database"}, "values": {"plasma_frequency_eV": 3.62, "rms_fermi_velocity_1e5_m_per_s": 3.01, "resistivity_times_mean_free_path_1e-16_ohm_m2": 12.6, "lowest_plasma_frequency_eV": 2.51, "highest_plasma_frequency_eV": 4.06, "resistivity_times_mean_free_path_along_best_axis_1e-16_ohm_m2": 10.1, "resistivity_times_mean_free_path_along_worst_axis_1e-16_ohm_m2": 24.1}, "ground_state": {"method": "r²SCAN", "program": "dft", "energy_above_hull_meV_per_atom": 3, "magnetic_order": "none"}, "notes_on_the_results": {"notes": ["The plasma frequency is 4.06 eV in the ab plane and 2.51 along c, with a root mean square of 3.62. On their own k-mesh, these sums have 0.82 states per eV and atom at the Fermi level.", "The resistivity times λ is 10.1 × 10⁻¹⁶ Ω m² in the ab plane and 24.1 along c, with a harmonic mean of 12.6."]}, "run_times": {"this_property": ["r²SCAN single point with band energies, 7 runs (16 atoms, 196 k-points): from 9 s (bands at 44 k-points) to 53 s (bands at 320 k-points) on 16 vCPUs, summing to 3.7 min.", "BoltzTraP2, band interpolation and Boltzmann transport, 4 runs (16 atoms): from 3 s (12 bands, 98 irreducible k-points) to 9 s (12 bands, 588 irreducible k-points) on 4 vCPUs (AMD EPYC), summing to 21 s.", "Together these used 60 vCPU-minutes."]}}